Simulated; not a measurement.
{"formula": "Li3CoGa3O8", "space_group": "R-3m", "property": "Bader charges", "method": {"name": "r²SCAN+U (U = 2.3 eV on Co), with Bader's analysis of the density", "program": "our DFT code", "known_error": "In our tests on over 100 crystals, our DFT code's and VASP's mean charges of an element differed by 0.01 e in the median, and by about 0.3 e at most, in perchlorates, where our DFT code's match a calculation with all the electrons."}, "notes": ["Sites are numbered by element in the order of the structure's list, and are given only where an element's atoms differ by 0.05 e or more.", "A Bader charge is not an oxidation state: in a salt it's usually smaller, and in an alloy it also counts how the atoms share the space.", "Our own script averages the atoms' charges, and gives any maximum of the density on a bond between two like atoms of a non-metal or metalloid to those atoms.", "The remaining notes are on the crystal's structure and ground state.", "In our tests on oxides, the gap in r²SCAN with a U missed measured ones by 0.5 eV on average, and was about as often too wide as too narrow.", "r²SCAN+U can choose the wrong magnetic order, or give one to a crystal that really has none."], "caution": "The crystal's structure or ground state is in some doubt; see the notes after the results.", "values": {"mean_charges_e": {"Li": 0.91, "Co": 1.65, "Ga": 1.97, "O": -1.29}, "charges_of_unlike_sites_e": {"O1": -1.42, "O2": -1.24}, "mean_basin_volumes_Å3": {"Li": 3.0, "Co": 6.6, "Ga": 6.9, "O": 12.8}}, "structure": {"cell": {"a": 5.78, "c": 14.356}, "sites": [["Li", "9d", 0.5, 0, 0.5], ["Co", "3a", 0, 0, 0], ["Ga", "9e", 0.5, 0, 0], ["O", "6c", 0, 0, 0.2593], ["O", "18h", 0.1582, 0.8418, 0.0713]], "relaxed_in": "r²SCAN+U (U = 2.3 eV on Co)", "starting_structure": "a calculated one from the Alexandria database"}, "ground_state": {"method": "r²SCAN+U", "program": "our DFT code", "energy_above_hull_meV_per_atom": 53, "magnetic_order": "antiferromagnetic", "kind_of_order_is_decided_in_this_method": false}, "notes_on_the_results": {"notes": ["The remaining notes are on the crystal's structure and ground state.", "The magnetic order is undecided, since the lowest states are too close to rank with confidence.", "The gap depends on the order: in r²SCAN+U and on the same k-points, another state, with a net moment of 1.0 μB per formula unit, has a gap that is 0.19 eV narrower."]}, "run_times": {"this_property": ["Our DFT code, r²SCAN+U single point with Bader charges (30 atoms, 216 k-points, spin-polarised): 2.6 min on 16 vCPUs (Intel Xeon)."]}}